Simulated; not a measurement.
{"formula": "Li3Sc3SnGe2", "space_group": "P-62m", "property": "Bader charges", "method": {"name": "r²SCAN, with Bader's analysis of the density", "program": "our DFT code", "known_error": "In our tests on over 100 crystals, our DFT code's and VASP's mean charges of an element differed by 0.01 e in the median, and by about 0.3 e at most, in perchlorates, where our DFT code's match a calculation with all the electrons."}, "notes": ["A Bader charge is not an oxidation state: in a salt it's usually smaller, and in an alloy it also counts how the atoms share the space.", "Our own script averages the atoms' charges, and gives any maximum of the density on a bond between two like atoms of a non-metal or metalloid to those atoms.", "Electrons between the atoms, as in an electride, count as an atom's unless the density has a maximum there.", "The values leave out spin–orbit coupling."], "structure": {"cell": {"a": 6.741, "c": 4.172}, "sites": [["Li", "3f", 0.2427, 0, 0], ["Sc", "3g", 0.5476, 0, 0.5], ["Sn", "1b", 0, 0, 0.5], ["Ge", "2c", "1/3", "2/3", 0]], "relaxed_in": "r²SCAN", "starting_structure": "a calculated one from the Open Quantum Materials Database"}, "values": {"mean_charges_e": {"Li": 0.83, "Sc": 1.5, "Sn": -2.39, "Ge": -2.29}, "mean_basin_volumes_Å3": {"Li": 3.4, "Sc": 12.9, "Sn": 45.1, "Ge": 35.1}}, "ground_state": {"method": "r²SCAN", "program": "our DFT code", "energy_above_hull_meV_per_atom": 0, "magnetic_order": "none"}, "run_times": {"this_property": ["Our DFT code, r²SCAN single point with Bader charges (9 atoms, 768 k-points): 20 s on 4 vCPUs (Intel Xeon)."]}}